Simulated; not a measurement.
{"formula": "Sr2Zn3In", "space_group": "Fmmm", "property": "relaxed structure and formation energy", "method": {"name": "r²SCAN", "program": "dft", "known_error": "On alloys and other crystals with few anions or none in our tests, it missed measured formation enthalpies by 0.05 eV per atom and volumes by 1.5% on average. Its competing phases and elements may have used any of our builds. Put on one zero, their energies agreed within 0.13 meV per atom in nine of ten, but about one magnetic run in fifty ended in another state."}, "notes": ["A learned potential took the relaxation's first steps, and DFT finished it. No distortion of lower symmetry was looked for, except any that an order of spins or orbitals brings, so the crystal may be unstable against one.", "The hull is built from a list of measured and predicted phases of these elements, in the same method. Most of those were relaxed by a learned potential and then loosely by DFT, which in a few left the potential's cell as it was.", "The states at the Fermi level are averaged over about 0.1 eV.", "A label such as Sr1 counts that element's sites, in the structure's order.", "The formation energy is relative to fcc Sr (ferromagnetic in r²SCAN, unlike the real metal; the moments lower that metal by about 8 meV per Sr atom), hcp Zn and tetragonal In."], "caution": "Some of these results are doubtful; see the notes after them.", "values": {"formation_energy_eV_per_atom": -0.327, "energy_above_hull_meV_per_atom": 30, "cohesive_energy_eV_per_atom": 2.06, "band_gap_eV": 0.0, "states_at_fermi_level_per_eV_per_atom": 0.68, "unenhanced_sommerfeld_coefficient_mJ_per_K2_per_mol_of_atoms": 1.6, "density_g_per_cm3": 5.06, "volume_Å3_per_atom": 26.57, "magnetic_order": "none", "dimensions_of_bonding": 3, "is_polar": false, "nearest_neighbours_Å": {"Zn–Zn": 2.6, "Zn–In": 2.72, "Sr–Zn": 3.33, "Sr–In": 3.44}, "neighbours": {"Sr1": "4 In at 3.44 Å and 8 Zn (4 at 3.45 and 4 at 3.46 Å)", "Sr2": "10 Zn (6 at 3.33 and 4 at 3.49 Å) and 2 In at 3.45 Å", "Zn1": "2 Zn at 2.62 Å, 1 In at 2.78 Å and 6 Sr (2 at 3.33 and 4 at 3.45 Å)", "Zn2": "2 Zn at 2.60 and 2.62 Å, 1 In at 2.72 Å and 6 Sr (2 at 3.33, 2 at 3.46 and 2 at 3.49 Å)", "In": "3 Zn (2 at 2.72 and 1 at 2.78 Å) and 6 Sr (4 at 3.44 and 2 at 3.45 Å)"}, "lowest_mixture_of_other_formulas": [{"formula": "SrIn", "space_group": "Fdd2", "share_of_atoms": 0.333, "formation_energy_eV_per_atom": -0.564, "structure_is_from": "the Materials Project"}, {"formula": "SrZn5", "space_group": "Pnma", "share_of_atoms": 0.333, "formation_energy_eV_per_atom": -0.26, "structure_is_from": "the Materials Project"}, {"formula": "SrZn2", "space_group": "Imma", "share_of_atoms": 0.333, "formation_energy_eV_per_atom": -0.246, "structure_is_from": "the Materials Project"}], "energy_above_that_mixture_meV_per_atom": 30}, "structure": {"cell": {"a": 8.552, "b": 9.265, "c": 16.095}, "sites": [["Sr", "8f", 0.25, 0.25, 0.25], ["Sr", "8g", 0.2417, 0, 0], ["Zn", "8i", 0, 0, 0.1626], ["Zn", "16m", 0, 0.2448, 0.0807], ["In", "8i", 0, 0, 0.3356]], "relaxed_in": "r²SCAN", "before_relaxation": {"source": "a calculated one from the Alexandria database", "space_group": "Fmmm", "cell": {"a": 8.468, "b": 9.379, "c": 16.38}, "sites": [["Sr", "8f", 0.25, 0.25, 0.25], ["Sr", "8g", 0.2431, 0, 0], ["Zn", "8i", 0, 0, 0.163], ["Zn", "16m", 0, 0.2447, 0.0808], ["In", "8i", 0, 0, 0.3349]]}}, "notes_on_the_results": {"notes": ["Another structure of this formula, one from Alexandria in space group Cm, lies 14 meV per atom below the crystal. That structure has a formation energy of −0.340 eV per atom and 25.3 Å³ per atom, and is listed with 6 atoms in its primitive cell. On its own mesh of k-points, that structure's gap is zero in r²SCAN.", "No lower state came from starting with parallel spins."]}, "run_times": {"relaxation_and_ground_state": ["The learned potential PET-MAD, first guess at the structure, which DFT may not use (12 atoms): 13 s on 4 vCPUs (AMD EPYC).", "r²SCAN single point, 2 runs (12 atoms): 16 s (128 k-points, light settings) and 19 s (32 k-points, spin-polarised) on 4 vCPUs (Intel Xeon).", "r²SCAN single point, 3 runs (12 atoms): from 11 s to 14 s (both of those: 128 k-points, spin-polarised, light settings) on 16 vCPUs, summing to 39 s.", "r²SCAN relaxation (12 atoms, 128 k-points, 5 steps): 8 s on 16 vCPUs (AMD EPYC).", "r²SCAN single point with band energies (12 atoms, 147 k-points, bands at 137 k-points): 24 s on 16 vCPUs (Intel Xeon).", "Together these used 22 vCPU-minutes."]}}